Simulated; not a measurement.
{"formula": "La2YMgCo", "space_group": "P4/mmm", "property": "Bader charges", "method": {"name": "r²SCAN, with Bader's analysis of the density", "program": "our DFT code", "known_error": "In our tests on over 100 crystals, our DFT code's and VASP's mean charges of an element differed by 0.01 e in the median, and by about 0.3 e at most, in perchlorates, where our DFT code's match a calculation with all the electrons."}, "notes": ["A Bader charge is not an oxidation state: in a salt it's usually smaller, and in an alloy it also counts how the atoms share the space.", "Our own script averages the atoms' charges, and gives any maximum of the density on a bond between two like atoms of a non-metal or metalloid to those atoms.", "Electrons between the atoms, as in an electride, count as an atom's unless the density has a maximum there.", "The remaining notes are on the crystal's structure and ground state.", "r²SCAN puts the magnetic metals Cr, Fe and Co too low in energy beside many of their compounds, so one that has been made can seem unstable, most of all where that element is among its competing phases."], "values": {"mean_charges_e": {"La": 0.79, "Y": 1.19, "Mg": -1.04, "Co": -1.73}, "mean_basin_volumes_Å3": {"La": 29.7, "Y": 24.5, "Mg": 42.1, "Co": 24.8}}, "structure": {"cell": {"a": 5.191, "c": 5.597}, "sites": [["La", "2e", 0, 0.5, 0.5], ["Y", "1a", 0, 0, 0], ["Mg", "1c", 0.5, 0.5, 0], ["Co", "1b", 0, 0, 0.5]], "relaxed_in": "r²SCAN", "starting_structure": "a calculated one from the Alexandria database"}, "ground_state": {"method": "r²SCAN", "program": "our DFT code", "energy_above_hull_meV_per_atom": 81, "magnetic_order": "none"}, "run_times": {"this_property": ["Our DFT code, r²SCAN single point with Bader charges (5 atoms, 588 k-points): 17 s on 4 vCPUs (AMD EPYC)."]}}